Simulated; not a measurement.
{"formula": "LaVO4", "space_group": "P2_1/c", "property": "the band gap in the modified Becke–Johnson potential, a semilocal stand-in for a hybrid", "method": {"name": "the mBJ potential, starting from the crystal as relaxed in r²SCAN", "program": "VASP 6.6.1", "in_general": "Tran and Blaha's potential (2009) is made for gaps. It is self-consistent on the ground state's structure and magnetic order, without spin–orbit coupling. In our tests against measured gaps, it erred by 0.2 eV without bias for 29 common s–p semiconductors, where r²SCAN was 0.55 too low. mBJ averaged 0.7 too low for wide-gap insulators, 0.4 for empty d shells and 1.3 for copper(I). Open d shells can be far off. VASP gives the potential and its levels, and our own scripts find the band edges."}, "values": {"band_gap_in_mBJ_in_eV": null, "excess_of_the_least_direct_gap_over_the_band_gap_in_mBJ_in_eV": null}, "structure": {"cell": {"a": 6.724, "b": 7.29, "c": 8.4, "beta": 125.73}, "sites": [["La", "4e", 0.1756, 0.1564, 0.2781], ["V", "4e", 0.3138, 0.6649, 0.1988], ["O", "4e", 0.1116, 0.6562, 0.6141], ["O", "4e", 0.1814, 0.0016, 0.7541], ["O", "4e", 0.3424, 0.6054, 0.0181], ["O", "4e", 0.391, 0.2202, 0.1183]], "relaxed_in": "r²SCAN", "starting_structure": "a measured one from the Crystallography Open Database"}, "notes_on_the_results": {"notes": ["Band gap in mBJ, by VASP, on the structure that r²SCAN gave: not settled, since the electrons did not reach self-consistency."]}, "run_times": {"this_calculation": ["VASP, mBJ ground state and band-edge search, with its SCF unconverged, 2 runs (24 atoms, 36 k-points): 23 to 47 min each on 16 vCPUs (Intel Xeon)."]}}